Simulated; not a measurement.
{"formula": "Ag2CdSnS4", "space_group": "I-42m", "property": "point defect", "of": {"defect": "Ag vacancy"}, "method": {"name": "DD-RSH-CAM supercell at one k-point, with the atoms held where r²SCAN+rVV10 left them after a search in PBEsol, and corrected for its size", "program": "VASP 6.6.1, with our DFT code for the band gap and the permittivities, and pydefect 0.10.1 for the correction", "known_error": "This sort of defect wasn't checked systematically, but donors' levels deeper than 0.1 eV were 0.4 eV from measured ones on average, and anion vacancies' 0.2 eV."}, "notes": ["Charges from +1 to −1 were calculated, in a supercell of 48 atoms whose images lie 10.8 Å apart. There, at one mean-value k-point, away from Γ, VASP relaxed eight defect structures with PBEsol, and then, with r²SCAN+rVV10, the best at each charge that the defect held. A relaxation stops, often at its first step in the second functional, once it is predicted to gain under 4 meV more in the first or 8 meV in the second, and that gain is counted. One that runs out of steps may have up to 50 meV left. The size correction (after Kumagai and Oba) uses a static permittivity of 9.0 to 10.2 by axis.", "Only the nearest neighbours are listed, so longer bonds may be left out.", "The remaining notes are on the crystal's structure and ground state.", "r²SCAN+rVV10 puts Cu's and Ag's filled d levels too high, so such a compound's gap is typically 0.6 to 1.1 eV too narrow, and can close."], "caution": "Some of these results are doubtful; see the notes after them.", "structure": {"cell": {"a": 5.705, "c": 11.887}, "sites": [["Ag", "4d", 0, 0.5, 0.25], ["Cd", "2a", 0, 0, 0], ["Sn", "2b", 0, 0, 0.5], ["S", "8i", 0.24, 0.24, 0.3784]], "relaxed_in": "r²SCAN+rVV10", "starting_structure": "a calculated one from the Alexandria database"}, "values": {"host_band_gap_eV": 1.74, "stable_charges": [1, -1], "further_charges_may_be_stable": true, "transition_levels": [{"charges": "+1/-1", "above_valence_band_eV": 0.33, "below_conduction_band_eV": 1.41}]}, "ground_state": {"method": "r²SCAN+rVV10", "program": "our DFT code", "energy_above_hull_meV_per_atom": 13, "magnetic_order": "none"}, "notes_on_the_results": {"notes": ["VASP then ran DD-RSH-CAM on three of the defect's structures and on the perfect cell, with the atoms held. Those are the states that were stable in r²SCAN or might become so, and the hybrid hasn't tested any other charge. The valence-band top is the perfect cell's highest level, moved by r²SCAN's step from its k-point to the true top, and the gap of 1.7 eV is DD-RSH-CAM's by our DFT code. These values leave out spin–orbit coupling, which narrows the ground state's gap by 0.03 eV. DD-RSH-CAM's share of exact exchange falls from 100% at short range to 14% at long range, which is the inverse of the crystal's electronic permittivity, and is half way between at 0.4 Å.", "As the Fermi level rises through the gap, the defect's charge goes from +1 to −1. (+1/−1) lies 0.33 eV above the valence-band top and 1.41 eV below the conduction-band bottom. It takes more than one electron at once (negative U), and there the charge 0 lies 0.23 eV higher by a hydrogen-like estimate.", "Counting from the valence-band top, the study from r²SCAN+rVV10's energies, in HSE06's gap of 1.3 eV, has (0/−1) shallow, about 0.093 eV from the valence-band top by a hydrogen-like model.", "At a charge of −1, its 4 nearest S (at first 2.53 Å away) move about 0.2 Å inwards. At a charge of +1, one S atom nearby moves 1.0 Å towards the site, and then has 1 S at 2.09 Å, while one other S atom moves 1.0 Å towards the site.", "In DD-RSH-CAM some of the charge is in a band at a charge of 0, so that state is left out.", "A charge of 0 came out stable in r²SCAN, and here its energy is only an estimate, so the level that skips it may be false.", "The remaining notes are on the crystal's structure and ground state.", "Another structure of this formula, one from OQMD in space group Pc, lies 7 meV per atom below the crystal."]}, "run_times": {"this_property": ["Our DFT code, r²SCAN DFPT permittivity and Born charges with their ground state (8 atoms, 200 k-points, 600-point k-mesh for the density and further k-points of its own for the field's response): 33 s on 16 vCPUs (AMD EPYC).", "Our DFT code, RPA@r²SCAN dielectric matrix at one q-point with its ground state (8 atoms, 4 k-points, 807 empty bands, 150 eV screening cutoff): 17 s on 16 vCPUs (AMD EPYC).", "Our DFT code, DD-RSH-CAM single point (8 atoms, 75 k-points): 33 s on 16 vCPUs (AMD EPYC).", "Our DFT code, DD-RSH-CAM's screened stand-in single point with band energies (8 atoms, 75 k-points, bands at 1 k-point): 56 s on 16 vCPUs (AMD EPYC).", "Our DFT code, r²SCAN single point, 2 runs (8 atoms): 8 s (75 k-points) and 12 s (200 k-points) on 4 vCPUs (AMD EPYC).", "Our DFT code, r²SCAN single point with band energies, 3 runs (8 atoms): from 11 s (5×5×5 k-mesh, bands at 4 k-points) to 25 s (147 k-points, bands at 70 k-points) on 4 vCPUs (AMD EPYC), summing to 48 s.", "Our DFT code, HSE06 single point with band energies (8 atoms, 75 k-points, bands at 1 k-point): 40 s on 16 vCPUs (AMD EPYC).", "Our DFT code, r²SCAN DFPT Γ-point phonons, permittivity and Born charges with their ground state (8 atoms, 200 k-points, 600-point k-mesh for the density and further k-points of its own for the field's response): 59 s on 16 vCPUs (AMD EPYC).", "pydefect, finite-size charge corrections, 9 runs: 2 to 4 s each on 4 vCPUs (AMD EPYC), summing to 30 s.", "Its runs, timed or not, include those on the perfect crystal, and the semilocal search for the defect's structures."]}}